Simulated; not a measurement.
{"formula": "Li2(BH4)(NH2)", "space_group": "R-3", "property": "lattice thermal conductivity", "of": {"temperature_K": 600}, "method": {"name": "the phonons' Boltzmann equation with three-phonon, four-phonon and isotope scattering, and wave-like tunnelling between branches, on forces from r²SCAN", "program": "The DFT code, phono3py 4.13 and FourPhonon 1.3, with our own scripts for the force constants", "known_error": "In our tests near 300 K, some in PBEsol, crystals that were too anharmonic for this method or had imaginary modes came out at 0.3 to 4 times the measured value."}, "notes": ["An element's sites are numbered in the order in which the structure lists them.", "Wavevectors q are in the reciprocal axes of the conventional cell.", "The remaining notes are on the crystal's structure and ground state.", "The gap in r²SCAN is typically 20 to 30% too narrow, by our tests."], "caution": "Some of these results are doubtful; see the notes after them.", "structure": {"cell": {"a": 14.282, "c": 8.998}, "sites": [["Li", "18f", 0.0316, 0.1483, 0.0831], ["Li", "18f", 0.0455, 0.6045, 0.8872], ["B", "18f", 0.0094, 0.4198, 0.844], ["N", "18f", 0.0292, 0.1566, 0.8537], ["H", "18f", 0.0082, 0.7249, 0.8898], ["H", "18f", 0.0096, 0.5253, 0.2412], ["H", "18f", 0.0141, 0.7568, 0.4412], ["H", "18f", 0.0366, 0.1309, 0.7508], ["H", "18f", 0.0679, 0.4745, 0.946], ["H", "18f", 0.0892, 0.2357, 0.8526]], "relaxed_in": "r²SCAN", "starting_structure": "a calculated one from the Materials Project"}, "values": {"conductivity_W_per_m_K": null}, "ground_state": {"method": "r²SCAN", "program": "dft", "energy_above_hull_meV_per_atom": 17, "magnetic_order": "none"}, "notes_on_the_results": {"notes": ["The conductivity isn't settled, since at 600 K the calculated widths of its phonons are on average 88.2% of their frequencies, counting none as over 100%, and we trust this perturbation theory only up to 8%. Without four-phonon scattering, whose calculated rates are unsure once they are so high, the mean width would be 8.6%. The fitted force constants give no imaginary phonon.", "The solution itself came to 2.87 W/(m K), as a mean over directions. That and the figures below may be far off, and count as no values. In our tests, crystals that were too anharmonic mostly came out at 0.4 to 0.9 times their measured conductivities, but CuI at 4 times. The force constants were fitted to the forces in 48 randomly displaced supercells, with Born charges found by perturbation theory with r²SCAN.", "By direction, the solution came to 2.68 W/(m K) in the plane of a and b, and 3.26 along c. These values by direction aren't settled, since the mesh of phonons is too coarse for them.", "The heat capacity is 3.15 MJ/(m³ K). In displacements as large as classical thermal motion's, the cubic forces are 29% of the harmonic ones. The strongest bonds set that figure, which says little of a loosely held atom. Over all the modes, most of which carry little heat, the phonons' widths are on average 88.2% of their frequencies, and would be 8.6% without four-phonon scattering. Four-phonon collisions make 95% of the scattering of those that carry the heat.", "Half of the heat is carried by phonons below 33 cm⁻¹, and nine tenths below 67, in a spectrum that reaches 3489 and whose widest gap runs from 2453 to 3423. Half is carried by free paths of over 0.36 nm, in modes that hold 0.11% of the heat capacity. Half is carried by phonons that are faster than 3.3 km/s, and half by those that live longer than 0.13 ps. These medians follow whichever modes still carry the heat, so more scattering can raise them.", "By frequency, 63% of the heat is carried below 40 cm⁻¹, and from there, in steps of 20 cm⁻¹, the shares are 22, 8, 1, 1, 0, 1 and 0%, with 5% above 180. By branch, counted from the lowest at each wavevector, the first 6 carry 20, 52, 21, 0, 0 and 0%, and the other 174 together 6%.", "These are the 8 modes with the largest shares of the heat on this mesh of 135 wavevectors, each with its number of equivalent wavevectors, its frequency, speed and lifetime, and their joint share: branch 2 at q = (1/3, 0, 0), ×6, 32 cm⁻¹, 3.4 km/s, 0.39 ps, 32.9%; branch 3 at q = (1/3, 0, 0), ×6, 57 cm⁻¹, 5.9 km/s, 0.04 ps, 8.8%; branch 2 at q = (0, 1/3, 1/5), ×6, 36 cm⁻¹, 2.9 km/s, 0.13 ps, 6.4%; branch 3 at q = (0, 0, 1/5), ×2, 33 cm⁻¹, 4.4 km/s, 0.16 ps, 6.2%; branch 1 at q = (0, 0, 1/5), ×2, 24 cm⁻¹, 3.1 km/s, 0.24 ps, 5.2%; branch 2 at q = (0, 0, 1/5), ×2, 24 cm⁻¹, 3.1 km/s, 0.24 ps, 5.2%; branch 1 at q = (1/3, 0, 1/5), ×6, 36 cm⁻¹, 3.0 km/s, 0.07 ps, 3.9%; branch 3 at q = (0, 1/3, 1/5), ×6, 67 cm⁻¹, 5.3 km/s, 0.02 ps, 2.6%. The modes nearest Γ also stand for the longer waves that the mesh misses, so their shares, and those of the lowest frequencies, depend on the mesh. The four-phonon rates are sampled at random, so the lifetime and share of a mode that is scattered mostly that way can be far off.", "It would be 18% higher without four-phonon scattering, the same with one isotope of each element, and the same by relaxation times. Tunnelling between modes gives 100% of it, or 2.9 W/(m K), which is left out of the shares of the heat above. In grains of 100 nm, whose walls scatter every phonon, it is 2.87 W/(m K), or 100% as much. That includes 2.9 W/(m K) of tunnelling, which was calculated again with the walls' scattering added to the modes' widths. Of the heat in those grains, tunnelling aside, half is carried below 33 cm⁻¹ and nine tenths below 67, and the lowest three branches carry 93%. Tunnelling isn't calculated again for the mean values without four-phonon scattering and with one isotope of each element, but is held at 2.9 W/(m K).", "By the fitted force constants, the lowest optical mode at Γ is 95 cm⁻¹, with 39% of its kinetic energy on B, 23% on Li (12% on Li2 and 11% on Li1), 21% on H and 17% on N; and the lowest mode of the waves that double the cell, at q = (1/2, 0, 1/2), is 58 cm⁻¹, with 43% of its kinetic energy on N, 31% on Li (22% on Li1), 14% on H and 13% on B. A mode can be low because its atoms are heavy, so these shares needn't show which atom is held most loosely.", "At 600 K its phonons are strongly damped. Heat then also shifts their frequencies, which is left out, and can change the value by a third or more. The widths and the four-phonon share may be too high, and the conductivity too low, since the crystal has stiff bonds, with phonons up to 3489 cm⁻¹, and where such bonds swing, as in a molecular ion, this method can overstate four-phonon scattering. Hydrogen's zero-point motion is large, and its effect on the force constants is left out. In our test, r²SCAN gave LiH 1.5 times its measured conductivity, and NaH 3 times a pressed pellet's.", "A separate calculation of its harmonic spectrum, by frozen waves, found no imaginary mode at its own wavevectors."]}, "run_times": {"this_property": ["Drawing of randomly displaced supercells: 12 s on 4 vCPUs (AMD EPYC).", "r²SCAN single point, 52 runs: from 7 s (180 atoms, 4 k-points) to 26 s (300 atoms, 4 k-points) on 16 vCPUs (AMD EPYC), summing to 11 min.", "r²SCAN DFPT permittivity and Born charges with their ground state (60 atoms, 3×3×3 k-mesh, further k-points of its own for the field's response): 17 s on 16 vCPUs (AMD EPYC).", "phono3py and FourPhonon, phonon Boltzmann transport with three-phonon scattering and randomly sampled four-phonon processes, after a fit of force constants to given forces (60 atoms, 135 three-phonon q-points): 41 min on 16 vCPUs (AMD EPYC).", "Together these used 14 vCPU-hours."]}}